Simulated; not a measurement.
{"formula": "Cd2SnO4", "space_group": "Pbam", "property": "relaxed structure and ground state", "method": {"name": "optB86b-vdW", "program": "VASP 6.6.1", "in_general": "The crystal is relaxed with density functional theory in VASP, a plane-wave PAW code, using optB86b-vdW, a nonlocal van der Waals functional, with spin. DFT starts from a learned potential's guess (PET-MAD or PET-OMat) where that lies near the starting structure, and from the starting structure too where the guess goes far. A few collinear magnetic orders are tried wherever a moment survives, and the relaxation keeps the starting symmetry unless such an order lowers it. All this is at 0 K, for perfectly ordered crystals, without zero-point energy, spin–orbit coupling or a Hubbard U. VASP gives the energies, forces and stresses, and our own optimiser moves the atoms and the cell, with the stress corrected for the finite cutoff."}, "values": {"volume_Å3_per_atom": 12.85, "density_g_per_cm3": 7.53, "formation_energy_eV_per_atom": -1.479, "band_gap_eV": 0.5, "least_direct_gap_eV": 0.52, "magnetic_order": "none"}, "structure": {"cell": {"a": 5.612, "b": 9.968, "c": 3.215}, "sites": [["Cd", "4g", 0.0608, 0.3237, 0], ["Sn", "2b", 0, 0, 0.5], ["O", "4g", 0.2364, 0.0396, 0], ["O", "4h", 0.1346, 0.8068, 0.5]], "relaxed_in": "optB86b-vdW", "starting_structure": "a measured one from the Crystallography Open Database", "before_relaxation": {"space_group": "Pbam", "cell": {"a": 5.546, "b": 9.888, "c": 3.193}, "sites": [["Cd", "4g", 0.058, 0.32, 0], ["Sn", "2b", 0, 0, 0.5], ["O", "4g", 0.21, 0.05, 0], ["O", "4h", 0.13, 0.81, 0.5]]}}, "measured": ["Measured at an unlisted temperature: a = 5.546 Å, b = 9.888 Å and c = 3.193 Å (Trömel, Zeitschrift für anorganische und allgemeine Chemie 371, 237, 1969; COD 1522049). The relaxed volume is 2.7% larger. In the measured cell, the relaxed fractional coordinates put every atom within 0.18 Å of its measured place."], "notes_on_the_results": {"notes": ["Relaxed Cd₂SnO₄: space group Pbam, 14 atoms in the primitive cell, 12.85 Å³ per atom, 7.53 g/cm³", "Neighbours: Cd has 7 O (6 at 2.27 to 2.43 and 1 at 3.00 Å). Sn has 6 O (2 at 2.07 and 4 at 2.12 Å) [SnO₆ octahedron, angles 81 to 99°]. O1 has 2 Sn at 2.12 Å and 3 Cd (1 at 2.27, 1 at 2.43 and 1 at 3.00 Å). O2 has 1 Sn at 2.07 Å and 4 Cd (2 at 2.34 and 2 at 2.35 Å). The shortest Cd–Cd distance is 3.17 Å, Sn–Sn 3.22 Å and Cd–Sn 3.43 Å.", "DFT ends in this structure both from the starting structure and from a learned potential's guess.", "Formation energy: −1.479 eV per atom, from hcp Cd (space group P6_3/mmc), white Sn (space group I4_1/amd; optB86b-vdW puts this form 23 meV per atom lower than grey Sn) and O₂ molecules.", "Magnetism: no moments survive from a start with parallel spins.", "Band gap (optB86b-vdW): 0.50 eV, indirect, from the zone-boundary point k = (0, 0, 0.5) to Γ. The least direct gap is 0.52 eV, at Γ. Here k is in the reciprocal axes of the conventional cell."]}, "run_times": {"this_calculation": ["VASP, optB86b-vdW single point, 5 runs (14 atoms): from 71 s (24 k-points, spin-polarised, light settings) to 2.6 min (128 k-points) on 16 vCPUs, summing to 9.5 min.", "The learned potential PET-OMat, finite-difference Hessian to precondition DFT's relaxation, 2 runs (14 atoms): 9 to 10 s each on 4 vCPUs (AMD EPYC).", "VASP, optB86b-vdW relaxation, 2 runs (14 atoms): 2.4 min (60 k-points, 3 steps) and 7.2 min (24 k-points, 7 steps) on 16 vCPUs (Intel Xeon).", "VASP, optB86b-vdW single point with band energies (14 atoms, 112 k-points, bands at 176 k-points): 6.5 min on 16 vCPUs (AMD EPYC).", "Together these used 6.8 vCPU-hours."]}}